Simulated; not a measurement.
{"formula": "GeIrSe", "space_group": "P2_1", "property": "spin–orbit splittings at the band edges", "method": {"name": "r²SCAN with spin–orbit coupling", "program": "dft", "known_error": "In our tests on 11 semiconductors with no atom heavier than tellurium, r²SCAN's split-off energies were typically 5% under the measured ones (in Carrier and Wei, arXiv:cond-mat/0403409), while its gaps are usually too narrow, and its spin splittings have had only one test against measurement (Sakano et al., arXiv:1205.3005)."}, "notes": ["The bands, and so the gap, were made self-consistent with spin–orbit coupling, with no atom moved.", "Coordinates of k are in the reciprocal axes of the conventional cell.", "The remaining notes are on the crystal's structure and ground state.", "With spin–orbit coupling a gap in r²SCAN is usually too narrow, so it needn't be nearer the real one than the gap without."], "structure": {"cell": {"a": 6.167, "b": 6.13, "c": 6.267, "beta": 113.92}, "sites": [["Ge", "2a", 0.1481, 0, 0.1285], ["Ge", "2a", 0.345, 0.494, 0.4279], ["Ir", "2a", 0.2708, 0.139, 0.5432], ["Ir", "2a", 0.2771, 0.64, 0.0442], ["Se", "2a", 0.1539, 0.7529, 0.6243], ["Se", "2a", 0.3368, 0.2591, 0.9382]], "relaxed_in": "r²SCAN", "starting_structure": "a calculated one from the Alexandria database"}, "values": {"r²SCAN_gap_without_the_coupling_eV": 0.96, "r²SCAN_gap_with_the_coupling_eV": 0.82, "valence_top_at": "near k = (0.29, 0.44, −0.56)", "conduction_bottom_at": "near k = (0.29, 0.42, −0.56)", "valence_spin_splitting_meV": 120, "conduction_spin_splitting_meV": 150}, "ground_state": {"method": "r²SCAN", "program": "dft", "energy_above_hull_meV_per_atom": 43, "magnetic_order": "none"}, "notes_on_the_results": {"notes": ["Without the coupling, neither edge is a threefold level that lies clear of the other bands, so no split-off energy is given.", "Spins at the valence edge: the band's two branches lie 116 meV apart. The edge is a valley away from the k-points at which time reversal makes them meet, so it has no linear coefficient. Of such points the band comes nearest to the edge at the zone-boundary point k = (0.5, 0, 0), 76 meV lower, near which its branches part by 2αk, with α of 1.17 eV Å roughly along [3 0 −1], 0.14 roughly along [1 0 2], and next to nothing at right angles to both.", "Spins at the conduction edge: the band's two branches lie 152 meV apart. The edge is a valley away from the k-points at which time reversal makes them meet, so it has no linear coefficient. Of such points the band comes nearest to the edge at the zone-boundary point k = (0, 0, 0.5), 42 meV higher, near which its branches part by 2αk, with α of 0.61 eV Å roughly along [1 0 −3] and 0.07 across it.", "The remaining notes are on the crystal's structure and ground state.", "The crystal lies 43 meV per atom above another structure of this formula, one built by analogy with a form of IrGeAs, in space group P2_1/c.", "At its size, the gap in r²SCAN is typically 20 to 40% too narrow, by our tests, and can be under half the real one."]}, "run_times": {"this_property": ["r²SCAN+SOC single point with band energies (12 atoms, 48 k-points, with a search for the band edges over many further k-points): 60 s on 16 vCPUs (AMD EPYC)."]}}